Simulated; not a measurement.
{"fragment": "CFCO", "formula": "C2OF", "face": "Ru(0001)", "about": "Part of a network of reactions for the thermal atomic layer deposition of Ru on itself. The slab was cut from the crystal at rev-vdW-DF2's lattice (a = 2.711, c = 4.276 Å), and is 6.4 Å thick, with its lowest 50% of atoms held. In rev-vdW-DF2's tests of this slab with Cl, CO and an adatom, a finer k-mesh than the energies' moved an energy of adsorption by up to 0.01 eV (0.5%), a wider cell (where the site was the same) by 0.01 eV (0.6%), and more held layers by 0.07 eV (3.3%), where the percentages are of those energies' mean size.", "method": "Plane-wave PAW DFT. rev-vdW-DF2 made the structures and vibrations, from starts that learned potentials proposed, and r²SCAN+rVV10, optB88-vdW and RPBE are single points on those structures. optB88-vdW is close kin to rev-vdW-DF2, so their agreement shows little, and RPBE has no dispersion, so it binds large fragments too weakly. A star marks what is adsorbed. Each fragment is alone in its cell on a clean face, where a film that grows is crowded and rough. Energies are electronic, with no zero-point energy unless they say so. The slab is Ru64, with its lowest 32 atoms held, in a cell of 1.02 nm² by 22.5 Å, with a dipole correction. Its k-mesh is 2×2 shifted for structures and 3×3 shifted for energies, which are extrapolated from a Gaussian smearing of 0.2 eV. Each energy had a search for lower electronic states. rev-vdW-DF2's also tested for a magnet, and the other methods have spin only where it found one. Free molecules and solids were relaxed in rev-vdW-DF2 too, in cells and meshes of their own, and each method has one cutoff for them and the slab. Atoms count as bonded within 1.22 times the sum of their covalent radii plus 0.1 Å, and hollows of different stacking aren't told apart. Wavenumbers are with the slab held still, so by the reduced mass the stretch of a bond to one of its atoms is too low, by up to about half where that atom is much the lighter.", "search": "The learned potential PET-MAD relaxed 112 starts, which were made by docking it at random sites. It then tried 64 changes to the lowest. Another learned potential relaxed 144 more starts. DFT relaxed 4 of the proposed structures.", "known_errors": ["Against 9 binding energies of H, O and small molecules on Ru, Rh and Ir, derived from measurements, the mean absolute error was 0.33 eV (29% of the mean size) in rev-vdW-DF2, 0.49 (43%) in r²SCAN+rVV10, 0.33 (29%) in optB88-vdW and 0.29 (25%) in RPBE. In rev-vdW-DF2, all of them were too strong. RPBE's error is mostly that of NH₃ and two alkanes, which it binds too weakly or not at all. In rev-vdW-DF2, 7 differences between them of over 0.2 eV (0.61 on average) were 25% off, and 100% had the right sign. So rev-vdW-DF2 missed our pass mark (0.2 eV and 25%, with differences under 50% off and 85% right in sign). Trends between faces are barely tested. No measured case had a halogen, a precursor or a large ligand, or was on Mo or a compound.", "A random 75 early fragments were searched again, about three times as hard and from another seed. In rev-vdW-DF2 that found a state over 0.1 eV lower (3% of a mean formation energy) in 6 of them, by at most 0.8 eV. The larger ones among them had had about 50 to 65 starts on PET-MAD, where later ones have 112."], "first_starts_that_became_something_else_on_PET-MAD": {"CF* + CO*": 1}, "formation_energy_eV": {"reaction": "H2O(g) + 2 CH4(g) + HF(g) → CFCO* + 5.5 H2(g)", "rev-vdW-DF2": 3.06, "r²SCAN+rVV10": 3.33, "optB88-vdW": 3.11, "RPBE": 4.18, "range": "1.12 eV, 33% of their mean size (0.27 eV without RPBE)", "signs": "agree"}, "in_rev-vdW-DF2": {"bonded": "O to 1 Ru; C to 3 Ru (×2)", "bonds_to_the_slab_Å": {"O1–Ru(s)": [2.19], "C2–Ru(s)": [2.12, 2.14, 2.2], "C3–Ru(s)": [2.11, 2.25, 2.27]}, "own_bonds_Å": {"O1–C2": 1.28, "C2–C3": 1.46, "C3–F4": 1.36}, "bader_charge_e": -0.92, "bader_charges_e": {"O1": -0.99, "C2": 0.42, "C3": 0.26, "F4": -0.61}, "work_function_eV": {"clean": 5.3, "with_it": 5.64}, "d_band_centre_of_the_bonded_atoms_when_clean_eV": -1.46, "largest_move_of_a_slab_atom_Å": 0.14, "wavenumbers_cm-1": "83 142 159 219 276 314 371 435 711 798 1048 1372", "poses_and_their_eV_above_it_on_the_structures_mesh": [["O to 1 Ru; C to 3 Ru (×2)", 0.0], ["C to 1 Ru; C to 2 Ru", 0.28], ["C to 1 Ru; C to 2 Ru", 0.39]], "structure_Å": "O1 0.00 0.00 2.15; C2 0.91 0.52 1.42; C3 2.16 1.26 1.60; F4 2.54 1.48 2.88; Ru(s) -0.58 -0.33 0.06; Ru(s) 0.78 2.15 0.05; Ru(s) 2.25 -0.40 0.05; Ru(s) 3.44 1.99 0.08"}, "run_times": ["a search for a fragment's poses with the learned potential PET-MAD (68 atoms): 394 s on 16 vCPUs (AMD EPYC).", "relaxations with a learned potential, and not DFT (68 atoms): 13 s on one shared H100.", "rev-vdW-DF2 relaxation of a slab, 5 runs (64 to 68 atoms): 29 to 437 s each on 16 vCPUs (AMD EPYC, Intel Xeon).", "rev-vdW-DF2 single point on a slab, with a search for lower electronic states, 3 runs (64 to 68 atoms): 16 to 557 s each on 16 vCPUs (AMD EPYC).", "r²SCAN+rVV10 single point on a slab, with a search for lower electronic states, 2 runs (64 to 68 atoms): 130 to 446 s each on 16 vCPUs (AMD EPYC, Intel Xeon).", "optB88-vdW single point on a slab, with a search for lower electronic states, 2 runs (64 to 68 atoms): 32 to 60 s each on 16 vCPUs (AMD EPYC).", "RPBE single point on a slab, with a search for lower electronic states, 2 runs (64 to 68 atoms): 24 to 44 s each on 16 vCPUs (AMD EPYC).", "rev-vdW-DF2 force constants of an adsorbate by finite differences in the DFT code (68 atoms): 719 s on 16 vCPUs (Intel Xeon)."]}